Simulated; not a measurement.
{"formula": "Hg2ReO5", "space_group": "P-1", "property": "band gap under pressure", "method": {"name": "r²SCAN+rVV10, from cells of slightly less and more volume with the shape and atoms relaxed, at 0 K", "program": "dft", "known_error": "In our tests of r²SCAN on nine mostly stiff crystals without moments, the gap's dE/d ln V was on average 1.0 eV from the measured one and its dE/dP 7 meV per GPa, though a soft crystal's error per GPa can be many times that."}, "notes": ["Its molecules, chains or layers are only weakly bound to one another, so the modulus, and any slope per GPa, is rough.", "The slopes leave out spin–orbit coupling, which can change them.", "The remaining notes are on the crystal's structure and ground state.", "The gap in r²SCAN+rVV10 is typically 20 to 30% too narrow, by our tests."], "values": {"gap_slope_with_pressure_meV_per_GPa": -97.3, "gap_slope_with_log_volume_eV": 3.07, "least_direct_gap_slope_with_log_volume_eV": 2.12, "hydrostatic_bulk_modulus_GPa": 31.5}, "structure": {"cell": {"a": 7.762, "b": 8.936, "c": 8.973, "alpha": 113.8, "beta": 90.5, "gamma": 101.75}, "sites": [["Hg", "1a", 0, 0, 0], ["Hg", "1e", 0.5, 0.5, 0], ["Hg", "2i", 0.1239, 0.0669, 0.3891], ["Hg", "2i", 0.1485, 0.6868, 0.0304], ["Hg", "2i", 0.1986, 0.3024, 0.6745], ["Re", "2i", 0.2215, 0.5007, 0.3579], ["Re", "2i", 0.4085, 0.9626, 0.7668], ["O", "2i", 0.0257, 0.8777, 0.1469], ["O", "2i", 0.113, 0.6175, 0.2905], ["O", "2i", 0.1225, 0.2897, 0.2482], ["O", "2i", 0.207, 0.5526, 0.5639], ["O", "2i", 0.2434, 0.4754, 0.9282], ["O", "2i", 0.247, 0.9118, 0.6106], ["O", "2i", 0.3113, 0.9271, 0.9273], ["O", "2i", 0.4399, 0.5373, 0.3193], ["O", "2i", 0.4378, 0.1573, 0.3049], ["O", "2i", 0.4898, 0.8259, 0.1696]], "relaxed_in": "r²SCAN+rVV10", "starting_structure": "a calculated one from the Materials Project"}, "ground_state": {"method": "r²SCAN+rVV10", "program": "dft", "energy_above_hull_meV_per_atom": 6, "band_gap_eV": 1.68, "band_gap_with_spin_orbit_eV": 1.68, "magnetic_order": "none"}, "notes_on_the_results": {"notes": ["With 2% less and more volume (steps of 0.02 in ln V), and the shape and atoms relaxed, the pressure changes by +0.68 and −0.59 GPa, which is a bulk modulus of 31.5 GPa. Each 1% of volume changes a by 0.43%, b by 0.34% and c by 0.36%, and the angles too.", "The r²SCAN+rVV10 gap changes by −59 meV when squeezed and by +64 meV when stretched, so dE/d ln V is 3.07 eV and dE/dP is −97.3 meV per GPa.", "The least direct gap changes by −43 meV when squeezed and by +42 meV when stretched, so its dE/d ln V is 2.12 eV and its dE/dP is −67.4 meV per GPa."]}, "run_times": {"this_property": ["r²SCAN+rVV10 relaxation in a fixed cell, 11 runs (32 atoms, 80 k-points): from 55 s (1 step) to 3.6 min (7 steps) on 16 vCPUs, summing to 24 min.", "r²SCAN+rVV10 single point with band energies, 3 runs (32 atoms, 18 k-points): from 26 s (bands at 65 k-points) to 32 s (bands at 62 k-points) on 16 vCPUs (Intel Xeon), summing to 89 s.", "Together these used 6.8 vCPU-hours."]}}